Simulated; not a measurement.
{"formula": "CaMg4S5", "space_group": "C2/m", "property": "refractive index and optical absorption", "method": {"name": "r²SCAN by independent particles, moved to HSE06's gap, without excitons, local fields, phonons or spin–orbit coupling", "program": "dft", "known_error": "In our tests on 54 crystals with direct gaps over 1.2 eV, it missed the refractive index measured below the gap by 3% on average, while Abbe numbers were about a quarter too high, and absorption near the edge was often only half the measured."}, "notes": ["Coordinates of k are in the reciprocal axes of the conventional cell.", "The remaining notes are on the crystal's structure and ground state.", "The gap in r²SCAN is typically 20 to 30% too narrow, by our tests."], "values": {"refractive_index_at_long_wavelengths": 2.22, "electronic_permittivity": 4.92, "refractive_index_at_589_nm": 2.29, "birefringence_at_long_wavelengths": 0.005, "birefringence_at_589_nm": 0.005, "abbe_number": 24, "onset_of_direct_absorption_at_1_per_μm_eV": 4.6, "onset_above_band_gap_eV": 0.43, "onset_of_direct_absorption_at_10_per_μm_eV": 5.24, "direct_absorption_at_589_nm_per_μm": 0, "efficiency_of_an_ideal_solar_cell_0.5_μm_thick_by_direct_absorption_percent": 0.0}, "structure": {"cell": {"a": 12.441, "b": 3.749, "c": 9.207, "beta": 119.47}, "sites": [["Ca", "2a", 0, 0, 0], ["Mg", "4i", 0.1991, 0, 0.7941], ["Mg", "4i", 0.4014, 0, 0.5979], ["S", "2c", 0, 0, 0.5], ["S", "4i", 0.2058, 0, 0.3109], ["S", "4i", 0.3936, 0, 0.1095]], "relaxed_in": "r²SCAN", "starting_structure": "a calculated one from the Alexandria database"}, "ground_state": {"method": "r²SCAN", "program": "dft", "energy_above_hull_meV_per_atom": 24, "magnetic_order": "none"}, "notes_on_the_results": {"notes": ["Every transition is moved up by 0.42 eV, which makes the least direct gap 4.50 eV, as in HSE06. The band gap in HSE06 is 4.18 eV, and without phonons nothing is absorbed between the two.", "The transition across r²SCAN's least direct gap, at a point near k = (0.76, 0.01, −0.14), is weak: its Kane energy 2|p|²/m is 0.04 eV, as a mean over polarisations. The first transition at that point whose mean Kane energy is 1 eV or more lies 1.16 eV higher.", "The polarisations' onsets lie close together: their spread, from where one reaches 1 per μm to where all do, is 0.04 eV.", "Up to 11 eV, the mean ε₂, smoothed, has a peak of 13 at 6.4 eV.", "The onsets share the error of HSE06's gap. In our tests on crystals other than halides to which it gave 4 to 6 eV, HSE06 missed 14 measured band gaps by 0.4 eV on average, nearly always too narrow, and 28 edges of absorption by as much, either way."]}, "run_times": {"this_property": ["HSE06 single point with band energies (10 atoms, 30 k-points, bands at 6 k-points): 15 s on 16 vCPUs (AMD EPYC).", "r²SCAN single point with independent-particle optics, 2 runs (10 atoms, 108 k-points): 12 s (1 k-point for the optics, 26 empty bands) and 4.6 min (43 empty bands) on 4 vCPUs (AMD EPYC).", "Together these used 23 vCPU-minutes."]}}